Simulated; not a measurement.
{"formula": "Sr2Ag4Zn3Ga", "space_group": "P-4m2", "property": "Bader charges", "method": {"name": "r²SCAN, with Bader's analysis of the density", "program": "our DFT code", "known_error": "In our tests on over 100 crystals, our DFT code's and VASP's mean charges of an element differed by 0.01 e in the median, and by about 0.3 e at most, in perchlorates, where our DFT code's match a calculation with all the electrons."}, "notes": ["Sites are numbered by element in the order of the structure's list, and are given only where an element's atoms differ by 0.05 e or more.", "A Bader charge is not an oxidation state: in a salt it's usually smaller, and in an alloy it also counts how the atoms share the space.", "Our own script averages the atoms' charges, and gives any maximum of the density on a bond between two like atoms of a non-metal or metalloid to those atoms.", "Electrons between the atoms, as in an electride, count as an atom's unless the density has a maximum there."], "values": {"mean_charges_e": {"Sr": 1.42, "Ag": -0.66, "Zn": -0.03, "Ga": -0.1}, "charges_of_unlike_sites_e": {"Ag1": -0.55, "Ag2": -0.55, "Ag3": -0.78, "Zn1": 0.0, "Zn2": -0.05}, "mean_basin_volumes_Å3": {"Sr": 19.9, "Ag": 25.1, "Zn": 18.8, "Ga": 20.9}}, "structure": {"cell": {"a": 4.594, "c": 10.309}, "sites": [["Sr", "2g", 0, 0.5, 0.2505], ["Ag", "1a", 0, 0, 0], ["Ag", "1b", 0.5, 0.5, 0], ["Ag", "2g", 0, 0.5, 0.6263], ["Zn", "1c", 0.5, 0.5, 0.5], ["Zn", "2g", 0, 0.5, 0.8768], ["Ga", "1d", 0, 0, 0.5]], "relaxed_in": "r²SCAN", "starting_structure": "a calculated one from the Alexandria database"}, "ground_state": {"method": "r²SCAN", "program": "our DFT code", "energy_above_hull_meV_per_atom": 59, "magnetic_order": "none"}, "run_times": {"this_property": ["Our DFT code, r²SCAN single point with Bader charges (10 atoms, 384 k-points): 38 s on 4 vCPUs (AMD EPYC)."]}}